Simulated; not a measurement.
{"material": "amorphous SiO₂/largely crystalline HfO₂ with an oxide layer of 50% La and 50% Th", "family": "dipole layers between amorphous silica and largely crystalline hafnia", "design": {"dopant": "Th", "codopant": "La", "share": 50}, "added_cations_1e14_per_cm2": {"La": 3.63, "Th": 3.63}, "method": "Learned potentials made this structure. NEP89 quenched the two films, and PET-MAD relaxed them, and then, with every mass set to 25 u, melted the middle of the stack at 5000 K, held it at 3200 K for 4.5 ps, cooled it to 1400 K in 9 ps and then to 100 K, and relaxed it. r²SCAN at 500 eV (PAW, Γ point, dipole correction) then relaxed it for up to 12 steps, towards 0.12 eV/Å. Atoms tagged 0 stayed where the potentials put them, and those tagged 2 moved as one body. The undoped stacks' and crystalline oxides' values were calculated beforehand in the DFT code, with the same PAW files. A threshold shift is the vacuum step of a blank, which is the same stack with a layer of HfO₂, less this stack's.", "check_against_measurements": "This method missed its check: for six elements, differences between mean shifts were 0.32 V off, where 0.25 was allowed and predicting no change gives 0.44. That supports a large change's direction, and not its size. The other quantities are unchecked. No measured shift was compared for Th.", "limits": "There is no silicon channel, gate metal or fixed charge, and the layer was put at the interface by hand. The potentials have no explicit long-range electrostatics. PET-MAD's energies favour large dipoles more than r²SCAN's do, so it probably exaggerates differences between layers. The slab's free faces can set its gap. The melt's height is fixed by an assumed volume for each oxide, which the added thickness mostly repeats.", "note": "This is one small glass. Its step scatters from glass to glass by 0.6 to 1.2 V, depending on the layer, so only the mean of many is a prediction. A state's shares are as the DFT code divides it among the atoms, and another division would give other shares.", "zero_of_the_shifts": "The blank only adds HfO₂ to HfO₂, which should shift nothing, yet its vacuum step lies 0.26 ± 0.05 V from that of the stack with no layer, for an unknown cause. So the zero of these shifts is unsure by about that much, and those from the blank were mostly more negative than the measured ones.", "threshold_shift_of_all_cells_V": {"mean": -0.472, "standard_error": 0.069, "cells": 128, "mean_from_the_stack_with_no_layer": -0.207}, "r2SCAN": {"vacuum_step_hafnia_less_silica_eV": -2.723, "slab_gap_eV": 3.502, "highest_filled_state_shares": {"Si": 0.02, "O": 0.94, "Hf": 0.0, "La": 0.04, "Th": 0.01}, "lowest_empty_state_shares": {"Si": 0.0, "O": 0.39, "Hf": 0.6, "La": 0.0, "Th": 0.01}, "threshold_shift_V": 1.215, "largest_force_left_eV_per_angstrom": 0.114, "dopants": {"La": {"effective_coordination_number": 5.0, "oxygen_bond_angstrom": 2.423, "share_of_its_oxygens_on_Si": 0.75, "share_of_its_oxygens_on_Hf": 0.3}, "Th": {"effective_coordination_number": 5.92, "oxygen_bond_angstrom": 2.343, "share_of_its_oxygens_on_Si": 0.5, "share_of_its_oxygens_on_Hf": 0.4}}, "Si_O_Si_bridges": 36, "oxygens_on_one_Si": 24, "O_O_bonds": 0}, "structure_from_the_learned_potentials": {"cell_angstrom": [10.5, 10.5, 30.0], "elements": "Si O O O O O O Si O Si O O Si O Si Si O O O O O O O Si O Si Si Si O Si O O Si O Si O O O Si Si O O O O O O Si Si O O O O O O Si Si O O O O O Si Si O O O O Si O Si O Si O Hf Hf O Hf Hf Hf O O Hf Hf O O Hf Hf O Hf O O O O O O O Hf O Hf Hf O O O Hf O O O O O O Hf O O Hf O O O Hf O O O Hf O O O Hf O Hf O O O O O O O Hf Hf O Hf Hf O O O O O O O O O La O O O La O Th O O O La Th O La O Th Th", "tags": "0001010101010001011001101010100111000001011010011110001100101100101111101222212122212212112121222111122122112211111112222221122111212121122121111111111111111111111111", "positions_angstrom": [[4.192, 7.309, 6.564], [10.113, 2.678, 7.24], [5.676, 0.878, 5.442], [4.422, 5.048, 12.57], [7.445, 2.252, 6.948], [3.642, 7.459, 12.075], [2.158, 2.069, 6.719], [9.157, 7.148, 15.229], [2.629, 6.923, 6.337], [1.208, 2.576, 15.425], [1.363, 6.406, 8.665], [2.193, 5.581, 11.023], [7.486, 5.762, 8.899], [6.693, 7.176, 8.785], [5.198, 10.013, 6.261], [9.207, 0.3, 9.917], [8.448, 8.192, 6.698], [7.65, 5.112, 10.343], [0.286, 7.496, 10.92], [10.499, 6.681, 6.297], [5.989, 3.708, 5.574], [2.062, 2.104, 11.343], [10.296, 7.433, 14.106], [3.377, 1.341, 7.514], [8.93, 10.46, 11.477], [1.363, 6.176, 7.037], [7.91, 8.396, 20.11], [5.959, 2.256, 6.324], [2.089, 0.014, 13.026], [1.162, 3.162, 7.4], [6.44, 9.789, 7.282], [8.878, 3.111, 11.801], [0.873, 6.156, 10.231], [0.934, 9.769, 15.801], [8.837, 1.728, 7.545], [5.156, 6.067, 6.205], [8.263, 9.516, 9.101], [6.666, 4.734, 7.944], [5.213, 7.354, 9.402], [5.388, 2.074, 14.075], [4.788, 8.552, 5.658], [4.057, 1.928, 13.129], [4.692, 6.028, 10.159], [4.737, 2.256, 7.424], [8.498, 5.589, 12.65], [1.644, 3.34, 8.956], [6.424, 5.077, 6.35], [5.056, 8.357, 11.963], [8.794, 10.229, 15.09], [1.497, 2.398, 13.85], [1.778, 3.992, 15.993], [8.926, 6.031, 8.215], [8.643, 1.626, 9.152], [3.774, 10.405, 6.93], [1.633, 1.823, 9.817], [8.871, 4.645, 11.362], [4.245, 7.67, 8.162], [7.83, 5.786, 5.85], [5.172, 8.663, 10.37], [1.404, 4.589, 6.714], [9.398, 8.246, 19.411], [9.856, 9.677, 16.185], [8.938, 6.659, 6.705], [8.978, 0.225, 6.932], [7.73, 7.538, 14.576], [2.813, 1.052, 9.012], [10.236, 5.016, 10.547], [2.493, 1.546, 12.821], [0.34, 0.762, 9.783], [3.695, 5.917, 11.451], [6.383, 7.472, 12.294], [8.029, 9.513, 7.49], [4.858, 1.97, 15.612], [9.741, 1.742, 24.131], [4.493, 9.575, 23.03], [0.994, 8.136, 24.555], [6.242, 1.74, 24.132], [9.103, 2.071, 17.411], [9.741, 6.991, 24.13], [4.033, 9.874, 20.669], [2.743, 8.459, 22.738], [7.991, 9.578, 23.033], [2.743, 6.988, 24.127], [4.681, 4.6, 20.942], [0.989, 5.696, 24.497], [0.992, 4.325, 23.029], [10.017, 6.476, 20.529], [7.987, 5.698, 24.504], [2.987, 1.381, 20.464], [3.73, 8.804, 18.268], [7.993, 2.89, 24.557], [9.306, 5.559, 19.001], [6.242, 3.211, 22.742], [6.22, 1.49, 19.176], [7.993, 8.14, 24.558], [4.492, 8.137, 24.556], [7.991, 4.328, 23.031], [0.79, 4.572, 20.868], [5.371, 10.186, 18.876], [6.179, 2.974, 20.441], [4.585, 2.092, 21.225], [2.742, 3.208, 22.736], [4.49, 2.887, 24.556], [2.62, 8.528, 19.976], [7.987, 0.449, 24.506], [9.73, 0.489, 22.546], [2.262, 7.111, 16.084], [3.073, 5.361, 18.177], [0.995, 2.887, 24.555], [2.738, 0.484, 22.545], [2.783, 5.116, 20.164], [4.014, 6.943, 20.255], [6.411, 4.836, 19.253], [2.544, 10.2, 17.027], [9.101, 5.686, 16.011], [10.307, 3.339, 18.296], [9.554, 8.098, 16.526], [0.993, 9.575, 23.029], [9.741, 8.463, 22.742], [6.237, 0.488, 22.546], [0.989, 0.446, 24.499], [4.492, 4.326, 23.029], [2.739, 5.734, 22.544], [8.087, 3.655, 20.955], [5.003, 7.285, 14.741], [6.242, 6.988, 24.131], [6.236, 5.737, 22.544], [5.895, 6.308, 20.529], [8.967, 1.478, 19.439], [7.918, 6.963, 20.919], [4.493, 0.446, 24.501], [1.385, 9.671, 18.661], [6.243, 8.461, 22.742], [3.661, 0.892, 18.471], [9.73, 5.738, 22.545], [7.8, 5.191, 17.644], [9.972, 2.997, 20.266], [9.742, 3.212, 22.742], [2.742, 1.739, 24.129], [10.178, 10.29, 19.727], [4.492, 5.695, 24.5], [4.822, 4.814, 16.011], [8.186, 9.78, 20.858], [2.856, 3.205, 19.499], [4.818, 9.499, 13.032], [1.386, 6.799, 19.773], [6.37, 3.341, 13.8], [6.512, 0.873, 13.867], [7.598, 3.28, 17.134], [8.74, 1.581, 13.339], [6.623, 6.629, 17.199], [3.758, 9.474, 15.66], [0.994, 9.316, 20.998], [0.859, 5.822, 17.151], [6.38, 8.332, 19.56], [3.815, 3.225, 17.109], [2.111, 1.607, 16.401], [10.106, 2.314, 15.626], [0.845, 1.494, 20.441], [2.309, 8.507, 13.969], [6.119, 9.396, 14.953], [9.62, 0.024, 17.587], [8.926, 7.901, 12.13], [6.124, 9.774, 17.136], [6.194, 5.578, 13.803], [4.394, 6.926, 16.848]]}, "structure_after_r2SCAN": {"cell_angstrom": [10.5, 10.5, 30.0], "elements": "Si O O O O O O Si O Si O O Si O Si Si O O O O O O O Si O Si Si Si O Si O O Si O Si O O O Si Si O O O O O O Si Si O O O O O O Si Si O O O O O Si Si O O O O Si O Si O Si O Hf Hf O Hf Hf Hf O O Hf Hf O O Hf Hf O Hf O O O O O O O Hf O Hf Hf O O O Hf O O O O O O Hf O O Hf O O O Hf O O O Hf O O O Hf O Hf O O O O O O O Hf Hf O Hf Hf O O O O O O O O O La O O O La O Th O O O La Th O La O Th Th", "tags": "0001010101010001011001101010100111000001011010011110001100101100101111101222212122212212112121222111122122112211111112222221122111212121122121111111111111111111111111", "positions_angstrom": [[4.192, 7.309, 6.564], [10.113, 2.678, 7.24], [5.676, 0.878, 5.442], [4.44, 5.185, 12.688], [7.445, 2.252, 6.948], [3.73, 7.571, 12.082], [2.158, 2.069, 6.719], [9.323, 7.468, 15.105], [2.629, 6.923, 6.337], [1.407, 2.867, 15.343], [1.363, 6.406, 8.665], [2.226, 5.693, 11.086], [7.486, 5.762, 8.899], [6.693, 7.176, 8.785], [5.198, 10.013, 6.261], [9.23, 0.31, 9.894], [8.448, 8.192, 6.698], [7.658, 5.141, 10.359], [0.493, 7.747, 10.861], [10.499, 6.681, 6.297], [5.989, 3.708, 5.574], [2.094, 2.217, 11.29], [10.481, 7.675, 13.995], [3.377, 1.341, 7.514], [8.95, 10.504, 11.463], [1.363, 6.176, 7.037], [8.161, 8.786, 20.002], [5.959, 2.256, 6.324], [2.192, 0.221, 13.013], [1.162, 3.162, 7.4], [6.44, 9.789, 7.282], [9.077, 3.243, 11.722], [0.964, 6.329, 10.247], [1.129, 10.054, 15.747], [8.837, 1.728, 7.545], [5.156, 6.067, 6.205], [8.263, 9.516, 9.101], [6.666, 4.734, 7.944], [5.213, 7.354, 9.402], [5.502, 2.285, 13.907], [4.788, 8.552, 5.658], [4.195, 2.101, 12.948], [4.712, 6.055, 10.21], [4.737, 2.256, 7.424], [8.532, 5.697, 12.663], [1.644, 3.34, 8.956], [6.424, 5.077, 6.35], [5.14, 8.466, 11.896], [8.992, 10.532, 15.017], [1.704, 2.654, 13.785], [2.003, 4.286, 15.88], [8.926, 6.031, 8.215], [8.643, 1.626, 9.152], [3.774, 10.405, 6.93], [1.642, 1.845, 9.798], [8.916, 4.779, 11.363], [4.245, 7.67, 8.162], [7.83, 5.786, 5.85], [5.185, 8.714, 10.301], [1.404, 4.589, 6.714], [9.652, 8.636, 19.315], [10.048, 9.988, 16.107], [8.938, 6.659, 6.705], [8.978, 0.225, 6.932], [7.915, 7.859, 14.422], [2.813, 1.052, 9.012], [10.23, 5.32, 10.59], [2.613, 1.735, 12.748], [0.354, 0.78, 9.784], [3.733, 6.0, 11.518], [6.46, 7.569, 12.216], [8.029, 9.513, 7.49], [4.962, 2.267, 15.444], [9.994, 2.166, 24.025], [4.746, 9.999, 22.924], [1.247, 8.56, 24.449], [6.495, 2.164, 24.026], [9.294, 2.42, 17.329], [9.994, 7.415, 24.024], [4.281, 10.249, 20.59], [2.996, 8.883, 22.632], [8.244, 10.002, 22.928], [2.996, 7.412, 24.021], [4.922, 5.001, 20.847], [1.242, 6.12, 24.391], [1.245, 4.749, 22.923], [10.242, 6.83, 20.374], [8.24, 6.122, 24.398], [3.246, 1.751, 20.363], [3.987, 9.176, 18.178], [8.246, 3.314, 24.452], [9.524, 5.979, 18.814], [6.495, 3.635, 22.636], [6.398, 1.947, 19.032], [8.246, 8.563, 24.452], [4.744, 8.56, 24.45], [8.244, 4.752, 22.926], [1.022, 4.948, 20.756], [5.618, 10.581, 18.737], [6.406, 3.382, 20.341], [4.83, 2.481, 21.15], [2.995, 3.632, 22.631], [4.743, 3.311, 24.45], [2.863, 8.91, 19.879], [8.24, 0.873, 24.4], [9.983, 0.913, 22.441], [2.444, 7.434, 16.058], [3.24, 5.672, 18.07], [1.248, 3.311, 24.449], [2.991, 0.908, 22.439], [3.017, 5.488, 20.051], [4.263, 7.314, 20.096], [6.635, 5.232, 19.158], [2.758, 10.506, 16.902], [9.238, 6.001, 15.873], [10.512, 3.691, 18.214], [9.728, 8.402, 16.411], [1.246, 9.999, 22.924], [9.994, 8.887, 22.636], [6.49, 0.912, 22.44], [1.242, 0.87, 24.393], [4.745, 4.75, 22.923], [2.992, 6.158, 22.439], [8.331, 4.063, 20.848], [5.174, 7.514, 14.729], [6.495, 7.412, 24.025], [6.489, 6.161, 22.438], [6.145, 6.712, 20.408], [9.197, 1.828, 19.369], [8.163, 7.353, 20.813], [4.746, 0.869, 24.396], [1.632, 10.019, 18.568], [6.496, 8.885, 22.637], [3.884, 1.251, 18.364], [9.983, 6.162, 22.439], [7.97, 5.586, 17.509], [10.215, 3.332, 20.174], [9.995, 3.636, 22.636], [2.995, 2.163, 24.023], [10.44, 10.657, 19.605], [4.745, 6.118, 24.394], [5.178, 5.095, 16.072], [8.43, 10.16, 20.77], [3.116, 3.568, 19.437], [4.946, 9.645, 12.934], [1.623, 7.19, 19.702], [6.512, 3.52, 13.619], [6.606, 1.063, 13.752], [7.821, 3.65, 17.044], [8.838, 1.737, 13.25], [6.851, 7.088, 17.138], [3.972, 9.738, 15.575], [1.248, 9.718, 20.907], [1.008, 6.083, 16.993], [6.625, 8.741, 19.474], [4.048, 3.482, 17.033], [2.294, 1.909, 16.343], [10.307, 2.638, 15.571], [1.11, 1.862, 20.329], [2.443, 8.711, 13.892], [6.262, 9.616, 14.84], [9.826, 0.355, 17.501], [9.058, 8.006, 11.972], [6.36, 10.229, 17.026], [6.325, 5.759, 13.764], [4.56, 7.217, 16.824]]}, "run_times": ["melt and quench of 2 cells with the learned potential PET-MAD, 64 runs (166 atoms): 2,621 to 6,286 s each on 4 vCPUs (AMD EPYC, Intel Xeon).", "r²SCAN relaxation, 128 runs (166 atoms): 142 to 2,035 s each on 16 vCPUs (AMD EPYC, Intel Xeon).", "HSE06 single point, 4 runs (166 atoms): 445 to 639 s each on 16 vCPUs (AMD EPYC)."]}